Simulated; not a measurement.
{"formula": "Cs3OCl", "space_group": "Pnma", "property": "Seebeck coefficient against doping and temperature", "of": {"carriers": "electrons"}, "method": {"name": "Boltzmann equation at a constant relaxation time, on r²SCAN's bands with spin–orbit coupling and without rVV10", "program": "The DFT code and BoltzTraP2 26.3.1", "known_error": "In our only tests with gaps over 1 eV in r²SCAN, on three oxides and TiCoSb, whose gaps reach 2.2 eV, it fell short of all 14 measured coefficients, typically by a third. Our checks add no k-points between the lines that a note describes, so a value can occasionally be off by several times what they show, above all where many bands cross near an edge, as in a supercell."}, "notes": ["Each mass is that of one parabolic band with as many electrons and the same conductivity or Seebeck coefficient.", "The values without an axis are for grains of all orientations side by side.", "While one sign of carrier conducts, the coefficient depends on how the relaxation time changes with energy, and not on its length. The second set of values has scattering in proportion to the density of states, which in doped crystals missed measurements by more, nearly always falling short, and sometimes had the wrong sign.", "Doping only moves the Fermi level in the static crystal's bands, which is crude at 10²¹ per cm³. Phonon drag and polarons are left out, and whether the crystal can be so doped or so heated isn't calculated.", "The remaining notes are on the crystal's structure and ground state.", "The gap in r²SCAN+rVV10 is typically 20 to 30% too narrow, by our tests."], "caution": "Some of these results are doubtful; see the notes after them.", "values": {"net_doping_per_cm3": [1e+18, 1e+19, 1e+20, 1e+21], "seebeck_coefficient_microvolt_per_K": {"300 K": [-371, -184, -57, null], "600 K": [-466, -272, -115, null], "900 K": [-532, -337, -167, -74]}, "seebeck_coefficient_with_scattering_by_density_of_states_microvolt_per_K": {"300 K": [-325, -143, -20, null], "600 K": [-408, -215, -47, null], "900 K": [-457, -261, -81, 3]}, "seebeck_coefficient_by_axis_microvolt_per_K": {"a": {"300 K": [-370, -183, -57, null], "600 K": [-465, -271, -114, null], "900 K": [-528, -333, -160, -33]}, "b": {"300 K": [-372, -185, -61, null], "600 K": [-472, -279, -130, null], "900 K": [-551, -357, -192, -98]}, "c": {"300 K": [-370, -183, -53, null], "600 K": [-459, -265, -97, null], "900 K": [-513, -316, -137, -52]}}, "conductivity_over_relaxation_time_1e18_per_ohm_m_s": {"300 K": [0.071, 0.71, 6.4, null], "600 K": [0.067, 0.67, 6.0, null], "900 K": [0.061, 0.6, 5.5, 33]}, "conductivity_over_relaxation_time_by_axis_1e18_per_ohm_m_s": {"a": {"300 K": [0.069, 0.68, 6.2, null], "600 K": [0.065, 0.64, 5.8, null], "900 K": [0.058, 0.58, 5.2, 25]}, "b": {"300 K": [0.075, 0.75, 7.0, null], "600 K": [0.073, 0.72, 6.9, null], "900 K": [0.07, 0.69, 6.7, 58]}, "c": {"300 K": [0.07, 0.69, 6.1, null], "600 K": [0.065, 0.64, 5.4, null], "900 K": [0.055, 0.54, 4.5, 17]}}, "fermi_level_above_the_conduction_band_bottom_eV": {"300 K": [-0.04, 0.03, 0.19, null], "600 K": [-0.15, -0.02, 0.17, null], "900 K": [-0.28, -0.09, 0.13, 0.49]}, "conductivity_mass_in_electron_masses": {"300 K": [0.39, 0.4, 0.44, null], "600 K": [0.42, 0.42, 0.47, null], "900 K": [0.46, 0.47, 0.52, 0.84]}, "seebeck_mass_in_electron_masses": {"300 K": [0.38, 0.39, 0.42, null], "600 K": [0.4, 0.41, 0.46, null], "900 K": [0.45, 0.46, 0.51, 0.85]}, "highest_power_factor_over_relaxation_time_1e10_W_per_m_K2_s": {"300 K": 2.7, "600 K": 9.1, "900 K": 18}, "doping_at_that_power_factor_per_cm3": {"300 K": 8e+20, "600 K": 9e+20, "900 K": 8e+20}, "seebeck_coefficient_at_that_power_factor_microvolt_per_K": {"300 K": -30, "600 K": -53, "900 K": -80}, "with_a_coefficient_of_at_least_100_microvolt_per_K": {"highest_power_factor_over_relaxation_time_1e10_W_per_m_K2_s": {"300 K": 2.5, "600 K": 8.2, "900 K": 18}, "doping_at_that_power_factor_per_cm3": {"300 K": 2e+19, "600 K": 1e+20, "900 K": 4e+20}, "seebeck_coefficient_at_that_power_factor_microvolt_per_K": {"300 K": -133, "600 K": -101, "900 K": -101}}, "gap_of_these_bands_eV": 2.39}, "structure": {"cell": {"a": 9.389, "b": 4.379, "c": 16.178}, "sites": [["Cs", "4c", 0.0301, 0.25, 0.1006], ["Cs", "4c", 0.1714, 0.25, 0.5007], ["Cs", "4c", 0.2875, 0.25, 0.7894], ["O", "4c", 0.1639, 0.25, 0.9377], ["Cl", "4c", 0.4237, 0.25, 0.1708]], "relaxed_in": "r²SCAN+rVV10", "starting_structure": "a measured one from the Crystallography Open Database"}, "ground_state": {"method": "r²SCAN+rVV10", "program": "dft", "energy_above_hull_meV_per_atom": 0, "magnetic_order": "none"}, "notes_on_the_results": {"notes": ["The bands have a gap of 2.39 eV, against a gap of 2.40 eV without spin–orbit coupling.", "The sums count the calculated bands' states within 1.2 eV of the band edges, with BoltzTraP2's limit on the Fermi function's argument (fd._FD_XMAX) set to 60. For the second set, our script finds the mean squared velocity at each energy in bins of 0.005 meV, on up to eight randomly shifted k-meshes.", "BoltzTraP2 interpolated the bands from 369 k-points that symmetry leaves distinct, and misses further points near the edges by about 1 meV. The crystal's lattice planes lie up to 16.2 Å apart, so each k-point near a band edge was put on a line of 16 across the zone, at right angles to those planes. As a check, the sums were repeated with lines of half as many, and with a Fourier series that is smoother from one line to the next, each time with other random shifts. That changes the given tables of Seebeck coefficients and conductivities by 5% or less, with a coefficient's size taken as at least 86 μV/K and at most 500.", "A null Seebeck coefficient at one doping is where the Fermi level would lie over 0.5 eV beyond the gap, which wasn't calculated.", "The highest power factor is sought among the dopings of 10¹⁷ to 10²¹ per cm³ that give the coefficient the carriers' own sign, and leave the Fermi level within 0.5 eV of the gap. At 300 and 600 K it is still rising at one of those limits. At 300, 600 and 900 K its coefficient is under 100 μV/K in size, so the carriers' own conduction of heat would leave a poor thermoelectric.", "The remaining notes are on the crystal's structure and ground state.", "Learned potentials relaxed some other structures of this formula and put them higher, and DFT didn't calculate them, so one may still be lower."]}, "run_times": {"this_property": ["r²SCAN single point (20 atoms, 16 k-points): 17 s on 4 vCPUs (AMD EPYC).", "r²SCAN single point (20 atoms, 72 k-points): 11 s on 16 vCPUs (AMD EPYC).", "r²SCAN single point with band energies, 2 runs (20 atoms, 16 k-points): 9 s (bands at 15 k-points) and 15 s (bands at 46 k-points) on 16 vCPUs (AMD EPYC).", "r²SCAN+SOC single point with band energies, 3 runs (20 atoms, 16 k-points): from 28 s (bands at 22 k-points) to 1.8 min (bands at 73 k-points) on 16 vCPUs, summing to 2.8 min.", "r²SCAN+SOC single point with band energies, 2 runs (20 atoms, 16 k-points, bands at 144 k-points): 2.7 to 4.7 min each on 16 vCPUs (Intel Xeon).", "BoltzTraP2, band interpolation and Boltzmann transport, 3 runs (20 atoms, 20 bands): from 10 s (200 irreducible k-points) to 16 s (369 irreducible k-points) on 4 vCPUs (AMD EPYC), summing to 42 s.", "Together these used 2.9 vCPU-hours."]}}